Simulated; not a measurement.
{"formula": "CuMoC2O4NH5", "space_group": "P-1", "property": "band gap", "method": {"name": "HSE06, without phonons or spin–orbit coupling", "program": "dft", "known_error": "In our tests on nine magnetic oxides of copper, HSE06's gap was always wider than the measured one, by 1.4 eV on average."}, "notes": ["Whether the gap is direct is judged in the zone of the magnetic cell, which is twice as large as the crystal's primitive cell and folds its bands.", "Excitations within a partly filled d shell can absorb light far below this gap.", "The remaining notes are on the crystal's structure and ground state.", "r²SCAN binds monovalent Cu in oxides too weakly against divalent Cu and the metal, by about 0.1 eV for each Cu atom in our test against measurement. So it makes Cu₂O unstable against CuO and Cu, though the real one is stable.", "r²SCAN can choose the wrong magnetic order, or give one to a crystal that really has none."], "values": {"band_gap_eV": 3.64, "gap_type": "direct", "least_direct_gap_eV": 3.64, "sizes_of_the_largest_moments_within_atomic_spheres_μB": {"Cu": 0.73}}, "structure": {"cell": {"a": 5.589, "b": 6.809, "c": 9.21, "alpha": 100.68, "beta": 101.72, "gamma": 111.66}, "sites": [["N", "2i", 0.0539, 0.0123, 0.1629], ["H", "2i", 0.1103, 0.8849, 0.1636], ["H", "2i", 0.1968, 0.3165, 0.1155], ["H", "2i", 0.2772, 0.9334, 0.9318], ["H", "2i", 0.3603, 0.1943, 0.8979], ["H", "2i", 0.4477, 0.2281, 0.1833], ["Cu", "2i", 0.0642, 0.118, 0.3813], ["Mo", "2i", 0.1999, 0.6632, 0.3896], ["C", "2i", 0.2237, 0.0732, 0.9402], ["C", "2i", 0.2444, 0.1739, 0.1071], ["O", "2i", -0.0041, 0.6267, 0.6444], ["O", "2i", 0.0032, 0.8269, 0.4168], ["O", "2i", 0.2786, 0.6978, 0.2215], ["O", "2i", 0.5002, 0.761, 0.5374]], "relaxed_in": "r²SCAN", "starting_structure": "a measured one from the Crystallography Open Database"}, "ground_state": {"method": "r²SCAN", "program": "dft", "energy_above_hull_meV_per_atom": 150, "band_gap_eV": 1.58, "magnetic_order": "antiferromagnetic"}, "run_times": {"this_property": ["HSE06 single point with band energies (56 atoms, 12 k-points, bands at 6 k-points, spin-polarised): 78 s on 32 vCPUs (AMD EPYC)."]}}